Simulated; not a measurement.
{"formula": "Ni2AlO2(BO3)", "space_group": "Pbam", "property": "infrared spectrum", "method": {"name": "r²SCAN+U (U = 2.4 eV on Ni), from the harmonic vibrations at Γ and the Born charges, with those charges from Berry phases, and with the electronic permittivity in HSE06", "program": "dft", "known_error": "In our tests of r²SCAN on 200 measured infrared and Raman lines of 41 crystals, half of the frequencies were within 1.6% and nine in ten within 7%, soft ones worst, but no intensity was compared with a measurement; none of those tests was on a magnet."}, "notes": ["In our tests HSE06's electronic permittivity was 5% below the measured one in MnO, and 7 to 25% below PBEsol+U's in four oxides.", "By symmetry, the optical modes are 16Ag + 16B1g + 8B2g + 8B3g, seen in Raman spectra alone; 9B1u + 19B2u + 19B3u, seen in infrared spectra alone; and 10Au, seen in neither.", "Only a few kinds of bond are examined in naming a mode's motion, so it may also stretch others.", "The lines are at their harmonic, transverse frequencies. Stability away from Γ wasn't calculated. Intensities are areas, averaged over directions and for a mole of the formula as it's written. A relative one has the largest as 100, and is null where symmetry forbids the line. Brackets give the direction of the field that is absorbed. Only the main shares of the kinetic energy are given.", "The remaining notes are on the crystal's structure and ground state.", "In our tests on oxides of divalent Mn or Ni, the gap in r²SCAN with a U was mostly too narrow, by up to 1.8 eV.", "r²SCAN+U can choose the wrong magnetic order, or give one to a crystal that really has none."], "values": {"infrared_active_lines": 47, "strongest_line_cm-1": 1280, "its_intensity_km_per_mol": 1326, "total_intensity_km_per_mol": 6809, "highest_polar_longitudinal_frequency_cm-1": 1402, "lines": [{"frequency_cm-1": 76, "symmetry": "Au", "relative_intensity": null, "raman_active": false, "kinetic_energy": "Ni 60%, O 31%"}, {"frequency_cm-1": 103, "symmetry": "B2g", "relative_intensity": null, "raman_active": true, "kinetic_energy": "Ni 54%, O 32%"}, {"frequency_cm-1": 117, "symmetry": "Au", "relative_intensity": null, "raman_active": false, "kinetic_energy": "Ni 68%, O 26%"}, {"frequency_cm-1": 128, "symmetry": "B3g", "relative_intensity": null, "raman_active": true, "kinetic_energy": "Ni 71%, O 28%"}, {"frequency_cm-1": 138, "symmetry": "B1u (∥ c)", "relative_intensity": 0, "raman_active": false, "kinetic_energy": "Ni 79%, O 19%"}, {"frequency_cm-1": 140, "symmetry": "B2u (∥ b)", "relative_intensity": 0, "raman_active": false, "kinetic_energy": "Ni 59%, O 26%"}, {"frequency_cm-1": 147, "symmetry": "Ag", "relative_intensity": null, "raman_active": true, "kinetic_energy": "Ni 64%, O 25%"}, {"frequency_cm-1": 164, "symmetry": "B3u (∥ a)", "relative_intensity": 0, "raman_active": false, "kinetic_energy": "Ni 86%"}, {"frequency_cm-1": 175, "symmetry": "B1u (∥ c)", "relative_intensity": 0, "raman_active": false, "kinetic_energy": "Ni 93%"}, {"frequency_cm-1": 177, "symmetry": "Au", "relative_intensity": null, "raman_active": false, "kinetic_energy": "Ni 94%"}, {"frequency_cm-1": 180, "symmetry": "B3g", "relative_intensity": null, "raman_active": true, "kinetic_energy": "O 46%, Al 45%"}, {"frequency_cm-1": 180, "symmetry": "B2u (∥ b)", "relative_intensity": 0, "raman_active": false, "kinetic_energy": "Ni 77%"}, {"frequency_cm-1": 189, "symmetry": "B3u (∥ a)", "relative_intensity": 0, "raman_active": false, "kinetic_energy": "Ni 81%"}, {"frequency_cm-1": 190, "symmetry": "B2u (∥ b)", "relative_intensity": 0, "raman_active": false, "kinetic_energy": "Ni 77%, O 15%"}, {"frequency_cm-1": 199, "symmetry": "Ag", "relative_intensity": null, "raman_active": true, "kinetic_energy": "Ni 66%, O 20%"}, {"frequency_cm-1": 203, "symmetry": "B2g", "relative_intensity": null, "raman_active": true, "kinetic_energy": "Al 42%, O 37%, Ni 19%"}, {"frequency_cm-1": 204, "symmetry": "B1g", "relative_intensity": null, "raman_active": true, "kinetic_energy": "Ni 82%"}, {"frequency_cm-1": 214, "symmetry": "Ag", "relative_intensity": null, "raman_active": true, "kinetic_energy": "O 49%, Al 36%"}, {"frequency_cm-1": 218, "symmetry": "B3u (∥ a)", "relative_intensity": 0, "raman_active": false, "kinetic_energy": "Ni 77%"}, {"frequency_cm-1": 219, "symmetry": "B1g", "relative_intensity": null, "raman_active": true, "kinetic_energy": "Ni 66%, O 21%"}, {"frequency_cm-1": 222, "symmetry": "Au", "relative_intensity": null, "raman_active": false, "kinetic_energy": "Al 40%, Ni 32%, O 27%"}, {"frequency_cm-1": 229, "symmetry": "B3u (∥ a)", "relative_intensity": 0, "raman_active": false, "kinetic_energy": "Ni 81%"}, {"frequency_cm-1": 230, "symmetry": "B1u (∥ c)", "relative_intensity": 0, "raman_active": false, "kinetic_energy": "Al 39%, Ni 36%, O 25%"}, {"frequency_cm-1": 247, "symmetry": "B3u (∥ a)", "relative_intensity": 0, "raman_active": false, "kinetic_energy": "Ni 76%"}, {"frequency_cm-1": 269, "symmetry": "B2u (∥ b)", "relative_intensity": 0, "raman_active": false, "kinetic_energy": "Ni 90%"}, {"frequency_cm-1": 286, "symmetry": "Au", "relative_intensity": null, "raman_active": false, "kinetic_energy": "O 70%, B 21%", "motion": "shifts BO₃ groups"}, {"frequency_cm-1": 286, "symmetry": "B2g", "relative_intensity": null, "raman_active": true, "kinetic_energy": "O 89%", "motion": "turns BO₃ groups"}, {"frequency_cm-1": 287, "symmetry": "B3g", "relative_intensity": null, "raman_active": true, "kinetic_energy": "O 70%, B 17%", "motion": "shifts BO₃ groups"}, {"frequency_cm-1": 302, "symmetry": "B2u (∥ b)", "relative_intensity": 0, "raman_active": false, "kinetic_energy": "Ni 74%, O 15%"}, {"frequency_cm-1": 304, "symmetry": "B2g", "relative_intensity": null, "raman_active": true, "kinetic_energy": "O 68%, Ni 20%", "motion": "stretches Ni–O"}, {"frequency_cm-1": 308, "symmetry": "B2u (∥ b)", "relative_intensity": 0, "raman_active": false, "kinetic_energy": "Ni 66%, Al 18%"}, {"frequency_cm-1": 309, "symmetry": "B1u (∥ c)", "relative_intensity": 5, "raman_active": false, "kinetic_energy": "O 88%", "motion": "turns BO₃ groups"}, {"frequency_cm-1": 313, "symmetry": "B1u (∥ c)", "relative_intensity": 24, "raman_active": false, "kinetic_energy": "O 58%, Ni 22%, B 16%", "motion": "shifts BO₃ groups"}, {"frequency_cm-1": 313, "symmetry": "B3g", "relative_intensity": null, "raman_active": true, "kinetic_energy": "O 85%", "motion": "turns BO₃ groups"}, {"frequency_cm-1": 327, "symmetry": "Au", "relative_intensity": null, "raman_active": false, "kinetic_energy": "O 75%, Ni 25%", "motion": "turns BO₃ groups"}, {"frequency_cm-1": 327, "symmetry": "B1g", "relative_intensity": null, "raman_active": true, "kinetic_energy": "O 53%, Al 42%"}, {"frequency_cm-1": 334, "symmetry": "B2g", "relative_intensity": null, "raman_active": true, "kinetic_energy": "O 85%", "motion": "turns BO₃ groups"}, {"frequency_cm-1": 336, "symmetry": "B3g", "relative_intensity": null, "raman_active": true, "kinetic_energy": "O 83%, Ni 16%", "motion": "turns BO₃ groups"}, {"frequency_cm-1": 336, "symmetry": "Ag", "relative_intensity": null, "raman_active": true, "kinetic_energy": "O 67%, Ni 24%", "motion": "shifts BO₃ groups"}, {"frequency_cm-1": 337, "symmetry": "B2u (∥ b)", "relative_intensity": 0, "raman_active": false, "kinetic_energy": "O 63%, Ni 30%", "motion": "stretches Ni–O"}, {"frequency_cm-1": 339, "symmetry": "B3u (∥ a)", "relative_intensity": 11, "raman_active": false, "kinetic_energy": "Al 38%, O 36%, Ni 23%"}, {"frequency_cm-1": 342, "symmetry": "B1g", "relative_intensity": null, "raman_active": true, "kinetic_energy": "O 60%, Al 22%"}, {"frequency_cm-1": 348, "symmetry": "B1u (∥ c)", "relative_intensity": 0, "raman_active": false, "kinetic_energy": "O 84%", "motion": "turns BO₃ groups"}, {"frequency_cm-1": 352, "symmetry": "Au", "relative_intensity": null, "raman_active": false, "kinetic_energy": "O 79%", "motion": "turns BO₃ groups"}, {"frequency_cm-1": 353, "symmetry": "B3u (∥ a)", "relative_intensity": 18, "raman_active": false, "kinetic_energy": "O 67%, Ni 22%", "motion": "shifts BO₃ groups"}, {"frequency_cm-1": 359, "symmetry": "B1g", "relative_intensity": null, "raman_active": true, "kinetic_energy": "O 83%", "motion": "turns BO₃ groups"}, {"frequency_cm-1": 366, "symmetry": "Ag", "relative_intensity": null, "raman_active": true, "kinetic_energy": "O 50%, Al 25%, Ni 23%"}, {"frequency_cm-1": 367, "symmetry": "B1g", "relative_intensity": null, "raman_active": true, "kinetic_energy": "O 46%, Al 35%"}, {"frequency_cm-1": 369, "symmetry": "B3u (∥ a)", "relative_intensity": 6, "raman_active": false, "kinetic_energy": "O 67%, Ni 16%"}, {"frequency_cm-1": 380, "symmetry": "B2u (∥ b)", "relative_intensity": 0, "raman_active": false, "kinetic_energy": "O 56%, Ni 30%", "motion": "stretches Ni–O"}, {"frequency_cm-1": 390, "symmetry": "B2g", "relative_intensity": null, "raman_active": true, "kinetic_energy": "O 98%", "motion": "stretches Ni–O and Al–O"}, {"frequency_cm-1": 390, "symmetry": "B1g", "relative_intensity": null, "raman_active": true, "kinetic_energy": "O 77%", "motion": "shifts BO₃ groups"}, {"frequency_cm-1": 394, "symmetry": "B3g", "relative_intensity": null, "raman_active": true, "kinetic_energy": "O 99%", "motion": "stretches Ni–O and Al–O"}, {"frequency_cm-1": 396, "symmetry": "B2u (∥ b)", "relative_intensity": 16, "raman_active": false, "kinetic_energy": "O 59%, Al 31%", "motion": "stretches Al–O"}, {"frequency_cm-1": 398, "symmetry": "Ag", "relative_intensity": null, "raman_active": true, "kinetic_energy": "O 48%, Al 47%", "motion": "stretches Al–O"}, {"frequency_cm-1": 399, "symmetry": "B3u (∥ a)", "relative_intensity": 11, "raman_active": false, "kinetic_energy": "O 65%, Ni 24%", "motion": "stretches Ni–O"}, {"frequency_cm-1": 402, "symmetry": "B1u (∥ c)", "relative_intensity": 6, "raman_active": false, "kinetic_energy": "O 92%", "motion": "stretches Ni–O and Al–O"}, {"frequency_cm-1": 414, "symmetry": "Au", "relative_intensity": null, "raman_active": false, "kinetic_energy": "O 95%", "motion": "stretches Ni–O"}, {"frequency_cm-1": 417, "symmetry": "Ag", "relative_intensity": null, "raman_active": true, "kinetic_energy": "O 84%", "motion": "turns BO₃ groups"}, {"frequency_cm-1": 427, "symmetry": "B2u (∥ b)", "relative_intensity": 35, "raman_active": false, "kinetic_energy": "O 57%, Al 23%, Ni 16%", "motion": "stretches Ni–O"}, {"frequency_cm-1": 433, "symmetry": "B3u (∥ a)", "relative_intensity": 1, "raman_active": false, "kinetic_energy": "O 52%, Ni 31%", "motion": "stretches Ni–O"}, {"frequency_cm-1": 443, "symmetry": "B1g", "relative_intensity": null, "raman_active": true, "kinetic_energy": "O 95%", "motion": "stretches Ni–O"}, {"frequency_cm-1": 465, "symmetry": "Ag", "relative_intensity": null, "raman_active": true, "kinetic_energy": "O 89%", "motion": "stretches Ni–O"}, {"frequency_cm-1": 480, "symmetry": "B2u (∥ b)", "relative_intensity": 7, "raman_active": false, "kinetic_energy": "O 82%", "motion": "stretches Ni–O"}, {"frequency_cm-1": 488, "symmetry": "B3u (∥ a)", "relative_intensity": 0, "raman_active": false, "kinetic_energy": "O 80%, Ni 17%", "motion": "stretches Ni–O"}, {"frequency_cm-1": 520, "symmetry": "B3g", "relative_intensity": null, "raman_active": true, "kinetic_energy": "O 65%, Al 35%", "motion": "stretches Al–O"}, {"frequency_cm-1": 524, "symmetry": "B2g", "relative_intensity": null, "raman_active": true, "kinetic_energy": "O 66%, Al 34%", "motion": "stretches Al–O"}, {"frequency_cm-1": 526, "symmetry": "Au", "relative_intensity": null, "raman_active": false, "kinetic_energy": "O 67%, Al 33%", "motion": "stretches Al–O"}, {"frequency_cm-1": 529, "symmetry": "B1u (∥ c)", "relative_intensity": 49, "raman_active": false, "kinetic_energy": "O 67%, Al 32%", "motion": "stretches Al–O"}, {"frequency_cm-1": 529, "symmetry": "B2u (∥ b)", "relative_intensity": 22, "raman_active": false, "kinetic_energy": "O 70%, Al 23%", "motion": "stretches Ni–O"}, {"frequency_cm-1": 539, "symmetry": "B3u (∥ a)", "relative_intensity": 45, "raman_active": false, "kinetic_energy": "Al 55%, O 42%", "motion": "stretches Al–O"}, {"frequency_cm-1": 547, "symmetry": "Ag", "relative_intensity": null, "raman_active": true, "kinetic_energy": "O 79%", "motion": "stretches Ni–O"}, {"frequency_cm-1": 567, "symmetry": "B2u (∥ b)", "relative_intensity": 12, "raman_active": false, "kinetic_energy": "O 75%, Al 16%", "motion": "stretches Ni–O and Al–O"}, {"frequency_cm-1": 591, "symmetry": "Ag", "relative_intensity": null, "raman_active": true, "kinetic_energy": "O 72%, Al 24%", "motion": "stretches Al–O and Ni–O"}, {"frequency_cm-1": 591, "symmetry": "B1g", "relative_intensity": null, "raman_active": true, "kinetic_energy": "O 60%, Al 32%", "motion": "stretches Ni–O and Al–O"}, {"frequency_cm-1": 595, "symmetry": "B3u (∥ a)", "relative_intensity": 0, "raman_active": false, "kinetic_energy": "O 75%", "motion": "stretches Ni–O"}, {"frequency_cm-1": 620, "symmetry": "Ag", "relative_intensity": null, "raman_active": true, "kinetic_energy": "O 93%", "motion": "stretches Ni–O and Al–O"}, {"frequency_cm-1": 631, "symmetry": "B1g", "relative_intensity": null, "raman_active": true, "kinetic_energy": "O 77%, Al 15%", "motion": "stretches Ni–O and Al–O"}, {"frequency_cm-1": 640, "symmetry": "B2u (∥ b)", "relative_intensity": 1, "raman_active": false, "kinetic_energy": "O 92%", "motion": "bends BO₃ groups"}, {"frequency_cm-1": 651, "symmetry": "B1g", "relative_intensity": null, "raman_active": true, "kinetic_energy": "O 94%"}, {"frequency_cm-1": 652, "symmetry": "B3u (∥ a)", "relative_intensity": 2, "raman_active": false, "kinetic_energy": "O 91%", "motion": "bends BO₃ groups"}, {"frequency_cm-1": 671, "symmetry": "B1g", "relative_intensity": null, "raman_active": true, "kinetic_energy": "O 88%", "motion": "bends BO₃ groups"}, {"frequency_cm-1": 674, "symmetry": "B3u (∥ a)", "relative_intensity": 0, "raman_active": false, "kinetic_energy": "O 91%", "motion": "bends BO₃ groups"}, {"frequency_cm-1": 684, "symmetry": "B3g", "relative_intensity": null, "raman_active": true, "kinetic_energy": "B 76%, O 24%", "motion": "bends BO₃ groups"}, {"frequency_cm-1": 685, "symmetry": "Au", "relative_intensity": null, "raman_active": false, "kinetic_energy": "B 75%, O 25%", "motion": "bends BO₃ groups"}, {"frequency_cm-1": 685, "symmetry": "B2g", "relative_intensity": null, "raman_active": true, "kinetic_energy": "B 75%, O 25%", "motion": "bends BO₃ groups"}, {"frequency_cm-1": 686, "symmetry": "Ag", "relative_intensity": null, "raman_active": true, "kinetic_energy": "O 80%", "motion": "bends BO₃ groups"}, {"frequency_cm-1": 686, "symmetry": "B1u (∥ c)", "relative_intensity": 18, "raman_active": false, "kinetic_energy": "B 74%, O 25%", "motion": "bends BO₃ groups"}, {"frequency_cm-1": 693, "symmetry": "B2u (∥ b)", "relative_intensity": 0, "raman_active": false, "kinetic_energy": "O 87%", "motion": "bends BO₃ groups"}, {"frequency_cm-1": 694, "symmetry": "Ag", "relative_intensity": null, "raman_active": true, "kinetic_energy": "O 92%"}, {"frequency_cm-1": 695, "symmetry": "B3u (∥ a)", "relative_intensity": 4, "raman_active": false, "kinetic_energy": "O 88%", "motion": "stretches Ni–O"}, {"frequency_cm-1": 704, "symmetry": "B1g", "relative_intensity": null, "raman_active": true, "kinetic_energy": "O 84%", "motion": "stretches Al–O and Ni–O"}, {"frequency_cm-1": 705, "symmetry": "B2u (∥ b)", "relative_intensity": 3, "raman_active": false, "kinetic_energy": "O 84%", "motion": "stretches Ni–O"}, {"frequency_cm-1": 965, "symmetry": "B2u (∥ b)", "relative_intensity": 0, "raman_active": false, "kinetic_energy": "O 99%", "motion": "stretches B–O symmetrically"}, {"frequency_cm-1": 966, "symmetry": "Ag", "relative_intensity": null, "raman_active": true, "kinetic_energy": "O 100%", "motion": "stretches B–O symmetrically"}, {"frequency_cm-1": 968, "symmetry": "B1g", "relative_intensity": null, "raman_active": true, "kinetic_energy": "O 99%", "motion": "stretches B–O symmetrically"}, {"frequency_cm-1": 974, "symmetry": "B3u (∥ a)", "relative_intensity": 1, "raman_active": false, "kinetic_energy": "O 98%", "motion": "stretches B–O symmetrically"}, {"frequency_cm-1": 1260, "symmetry": "B2u (∥ b)", "relative_intensity": 78, "raman_active": false, "kinetic_energy": "B 75%, O 24%", "motion": "stretches B–O antisymmetrically"}, {"frequency_cm-1": 1277, "symmetry": "Ag", "relative_intensity": null, "raman_active": true, "kinetic_energy": "B 75%, O 25%", "motion": "stretches B–O antisymmetrically"}, {"frequency_cm-1": 1280, "symmetry": "B3u (∥ a)", "relative_intensity": 100, "raman_active": false, "kinetic_energy": "B 75%, O 25%", "motion": "stretches B–O antisymmetrically"}, {"frequency_cm-1": 1317, "symmetry": "B3u (∥ a)", "relative_intensity": 20, "raman_active": false, "kinetic_energy": "B 73%, O 27%", "motion": "stretches B–O antisymmetrically"}, {"frequency_cm-1": 1329, "symmetry": "Ag", "relative_intensity": null, "raman_active": true, "kinetic_energy": "B 72%, O 27%", "motion": "stretches B–O antisymmetrically"}, {"frequency_cm-1": 1342, "symmetry": "B2u (∥ b)", "relative_intensity": 15, "raman_active": false, "kinetic_energy": "B 72%, O 28%", "motion": "stretches B–O antisymmetrically"}, {"frequency_cm-1": 1345, "symmetry": "B1g", "relative_intensity": null, "raman_active": true, "kinetic_energy": "B 72%, O 27%", "motion": "stretches B–O antisymmetrically"}, {"frequency_cm-1": 1394, "symmetry": "B1g", "relative_intensity": null, "raman_active": true, "kinetic_energy": "B 70%, O 29%", "motion": "stretches B–O antisymmetrically"}]}, "structure": {"cell": {"a": 9.232, "b": 12.014, "c": 2.891}, "sites": [["Ni", "2a", 0, 0, 0], ["Ni", "2d", 0, 0.5, 0.5], ["Ni", "4g", 0.0041, 0.2799, 0], ["Al", "4h", 0.2384, 0.8857, 0.5], ["B", "4h", 0.2328, 0.139, 0.5], ["O", "4g", 0.1147, 0.8569, 0], ["O", "4g", 0.1278, 0.4215, 0], ["O", "4h", 0.1192, 0.6402, 0.5], ["O", "4h", 0.1573, 0.0394, 0.5], ["O", "4h", 0.1611, 0.2397, 0.5]], "relaxed_in": "r²SCAN+U (U = 2.4 eV on Ni)", "starting_structure": "a calculated one from the Materials Project"}, "ground_state": {"method": "r²SCAN+U", "program": "dft", "energy_above_hull_meV_per_atom": 0, "magnetic_order": "antiferromagnetic"}, "notes_on_the_results": {"notes": ["The Born charges, as means over directions and each element's atoms, are 2.04 for Ni, 3.12 for Al, 2.33 for B and −1.91 for O. A line's dipole needn't follow from the mean Born charges, since their principal values run from 0.79 to 3.20 for B and from −2.75 to −1.25 for O."]}, "run_times": {"this_property": ["r²SCAN+U finite-difference Γ-point phonons with their ground state (36 atoms, 28 k-points, spin-polarised): 11 min on 16 vCPUs (AMD EPYC).", "r²SCAN+U single point with Berry-phase polarisation, 37 runs (36 atoms, 48 k-points, spin-polarised): 14 to 56 s each on 16 vCPUs, summing to 16 min.", "HSE06 single point (36 atoms, 8 k-points, spin-polarised): 24 s on 16 vCPUs (AMD EPYC).", "HSE06 DFPT permittivity and Born charges with their ground state (36 atoms, 8 k-points, further k-points of its own for the field's response, spin-polarised): 5.2 min on 16 vCPUs (AMD EPYC).", "Together these used 8.8 vCPU-hours."]}}